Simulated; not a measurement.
{"formula": "RuBi4I2", "space_group": "I4/m", "property": "refractive index and optical absorption", "method": {"name": "r²SCAN+rVV10 by independent particles, moved to HSE06's gap, without excitons, local fields, phonons or spin–orbit coupling", "program": "dft", "known_error": "In our tests on 54 crystals with direct gaps over 1.2 eV, it missed the refractive index measured below the gap by 3% on average, while Abbe numbers were about a quarter too high, and absorption near the edge was often only half the measured."}, "notes": ["Local fields would lower the index and the absorption most for light polarised perpendicular to its chains. If p, d or f levels of Bi and I form a band edge, spin–orbit coupling mixes them, which can brighten a weak or forbidden transition, though not one that parity forbids, and can shrink the spread between polarisations.", "The onsets share the error of HSE06's gap. In our tests on 13 compounds of Ru, Rh or Os without moments, to which it gave under 2.3 eV, HSE06's gap was always wider than the measured one, by 0.35 eV on average.", "Coordinates of k are in the reciprocal axes of the conventional cell."], "caution": "Some of these results are doubtful; see the notes after them.", "structure": {"cell": {"a": 11.89, "c": 6.785}, "sites": [["Ru", "4e", 0, 0, 0.2098], ["Bi", "8h", 0.0923, 0.177, 0], ["Bi", "8h", 0.3334, 0.4349, 0], ["I", "8h", 0.1066, 0.6446, 0]], "relaxed_in": "r²SCAN+rVV10", "starting_structure": "a calculated one from the Materials Project"}, "values": {"refractive_index_at_long_wavelengths": 3.5, "electronic_permittivity": 12.2, "refractive_index_at_589_nm": 3.72, "refractive_index_at_589_nm_by_polarisation": {"across c": 3.59, "along c": 4.04}, "birefringence_at_long_wavelengths": 0.356, "birefringence_at_589_nm": 0.445, "abbe_number": null, "onset_of_direct_absorption_at_1_per_μm_eV": 1.33, "onset_above_band_gap_eV": 0.25, "onset_of_direct_absorption_at_10_per_μm_eV": 1.62, "direct_absorption_at_589_nm_per_μm": 23, "efficiency_of_an_ideal_solar_cell_0.5_μm_thick_by_direct_absorption_percent": 26.6}, "ground_state": {"method": "r²SCAN+rVV10", "program": "dft", "energy_above_hull_meV_per_atom": 0, "magnetic_order": "none"}, "notes_on_the_results": {"notes": ["Every transition is moved up by 0.44 eV, which makes the least direct gap 1.11 eV, as in HSE06. The band gap in HSE06 is 1.08 eV, and without phonons nothing is absorbed between the two.", "The transition across r²SCAN+rVV10's least direct gap, at a point near k = (0.25, 0.25, 0), is forbidden or nearly so: its Kane energy 2|p|²/m is under 0.01 eV. The first transition at that point whose mean Kane energy is 1 eV or more lies 0.62 eV higher.", "Some polarisation reaches 1 per μm at 1.33 eV, and at 1.68 eV all of them do, a spread of 0.35 eV. By axis, it is first reached at 1.33 eV across c and 1.68 eV along c.", "Up to 8 eV, the mean ε₂, smoothed, has peaks of 7.9 at 1.9 eV and 16 at 3.9 eV.", "Light of 589 nm lies above the direct gap, so the index there is the real part of a complex one, which we haven't tested and which can change fast with the wavelength. The mean index rises by 0.3104 from 656 to 486 nm, for an Abbe number of 8.8, which doesn't count, since the crystal absorbs at or near those wavelengths.", "Sunlight (AM1.5G) offers 44.5 mA/cm² above the band gap of 1.08 eV, of which a film 500 nm thick on a mirror, with no reflection at its front, absorbs 36.9. With only the radiative loss of a perfect absorber with that gap, a film's efficiency would be 26.6%.", "Spin–orbit coupling, which is left out, narrows the least direct gap by 0.19 eV, and may move the onsets by as much.", "The remaining notes are on the crystal's structure and ground state.", "Spin–orbit coupling narrows the gap in r²SCAN+rVV10 little, if at all. In our tests on such compounds of Pb, Bi or Po, that gap was typically 20 to 30% narrower than HSE06's, which may itself be too wide."]}, "run_times": {"this_property": ["HSE06 single point with band energies (14 atoms, 45 k-points, bands at 6 k-points): 71 s on 16 vCPUs (AMD EPYC).", "HSE06 single point (14 atoms, 45 k-points): 3.0 min on 16 vCPUs (AMD EPYC).", "r²SCAN+rVV10 single point with independent-particle optics, 2 runs (14 atoms, 81 k-points): 57 s (1 k-point for the optics, 34 empty bands) and 18 min (92 empty bands) on 4 vCPUs (AMD EPYC).", "Together these used 2.4 vCPU-hours."]}}